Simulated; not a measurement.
{"formula": "Li2Sn(OH)6", "space_group": "P2_1/c", "property": "surface energy and band edges", "of": {"face": "(0 1 0)", "termination": "H, with half a plane of Li2O4H2 at 1.02 Å, H at 1.39 Å, O at 1.87 Å and Sn at 2.37 Å beneath it as cut"}, "method": {"name": "r²SCAN on a slab, with HSE06 for the band edges that are marked so", "program": "dft", "known_error": "In our tests on ten faces, ionisation energies were on average 0.4 eV off in HSE06 and 0.8 in r²SCAN, and up to 1.1 and 1.7 too low (MgO), and seven faces' affinities 0.3 and 0.4 eV off on average, and up to 0.9 and 1.2; the surface energy is untested."}, "notes": ["The band edges are the crystal's own, and leave out the face's states in the gap.", "The cut isn't flat, but goes round some atoms.", "The cut breaks 4.3 Li–O (1.92 Å) bonds per nm², besides 12.8 H···O (1.85 to 1.99 Å) hydrogen bonds, for the two new faces together.", "The slab is bare and stoichiometric. A learned potential (PET-OMat) chose its cut and starting positions, from which r²SCAN relaxed it, with its middle held. A reconstruction may have been missed.", "The values leave out spin–orbit coupling.", "The remaining notes are on the crystal's structure and ground state.", "The gap in r²SCAN is typically 20 to 30% too narrow, by our tests."], "values": {"surface_energy_J_per_m2": 0.41, "ionisation_energy_eV": 6.57, "electron_affinity_eV": 1.86, "ionisation_energy_hse06_eV": 7.44, "electron_affinity_hse06_eV": 1.52, "gap_at_face_eV": 4.6, "filled_surface_states_above_valence_top_eV": 0.11, "tensile_surface_stress_averaged_over_directions_N_per_m": 0.2, "outer_atoms_move_out_from_slab_middle_A": {"H": -0.1}}, "structure": {"cell": {"a": 5.147, "b": 5.412, "c": 9.969, "beta": 113.88}, "sites": [["Li", "4e", 0.4434, 0.2438, 0.8447], ["Sn", "2a", 0, 0, 0], ["O", "4e", 0.0884, 0.2409, 0.8649], ["O", "4e", 0.2393, 0.7288, 0.9532], ["O", "4e", 0.387, 0.0911, 0.1645], ["H", "4e", 0.0565, 0.7425, 0.7349], ["H", "4e", 0.1575, 0.5627, 0.9314], ["H", "4e", 0.5003, 0.18, 0.1213]], "relaxed_in": "r²SCAN", "starting_structure": "a measured one from the Crystallography Open Database", "slab": {"atoms": 90, "thickness_A": 16.2, "surface_cell": {"a": 5.15, "b": 9.18, "gamma": 97.0}}}, "ground_state": {"method": "r²SCAN", "program": "dft", "energy_above_hull_meV_per_atom": 0, "magnetic_order": "none"}, "run_times": {"this_property": ["The learned potential PET-OMat, first guess at the structure, which DFT may not use (30 atoms): 14 s on 4 vCPUs (Intel Xeon).", "The learned potential PET-OMat, screening and relaxations of candidate slabs, 4 runs: from 3.3 min (at most 128 atoms, 1 face) to 11 min (at most 128 atoms, 13 faces) on 16 vCPUs (AMD EPYC), summing to 26 min.", "r²SCAN relaxation in a fixed cell, 2 runs (8 k-points, cell with vacuum, 5 steps): 28 s (90 atoms) and 43 s (60 atoms) on 16 vCPUs.", "r²SCAN relaxation in a fixed cell (60 atoms, 12 k-points, cell with vacuum, 5 steps): 2.6 min on 4 vCPUs (AMD EPYC 7R32).", "r²SCAN single point, 5 runs: from 10 s (30 atoms, 48 k-points) to 1.8 min (60 atoms, 16 k-points, cell with vacuum) on 4 vCPUs, summing to 3.7 min.", "r²SCAN single point (90 atoms, 8 k-points, cell with vacuum): 3 s on one H100 GPU.", "r²SCAN relaxation in a fixed cell, 3 runs (cell with vacuum): from 23 s (90 atoms, 12 k-points, 4 steps) to 39 s (150 atoms, 8 k-points, 4 steps) on 16 vCPUs (AMD EPYC), summing to 87 s.", "r²SCAN single point, 6 runs (cell with vacuum): from 10 s (60 atoms, 6 k-points) to 33 s (90 atoms, 16 k-points) on 16 vCPUs (AMD EPYC), summing to 2.1 min.", "r²SCAN single point with band energies, 3 runs (cell with vacuum): from 49 s (90 atoms, 16 k-points, bands at 28 k-points) to 67 s (150 atoms, 8 k-points, bands at 22 k-points) on 16 vCPUs (AMD EPYC), summing to 2.9 min.", "r²SCAN single point with band energies, 2 runs (30 atoms, bands at 1 k-point): 8 s (24 k-points) and 9 s (36 k-points) on 4 vCPUs (AMD EPYC).", "HSE06 single point with band energies (30 atoms, 24 k-points, bands at 1 k-point): 13 s on 16 vCPUs (AMD EPYC).", "HSE06 single point, 3 runs (cell with vacuum): from 45 s (60 atoms, 9 k-points) to 95 s (90 atoms, 6 k-points) on 16 vCPUs (AMD EPYC), summing to 3.2 min.", "Together these used 10 vCPU-hours and 3 s of an H100.", "These runs were for 3 cuts of its faces together."]}}